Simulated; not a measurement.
{"formula": "CoGaCrO4", "space_group": "P4_122", "property": "electric field gradients and quadrupole couplings", "method": {"name": "r²SCAN+U (U = 2.3 eV on Co and 1 eV on Cr)", "program": "dft", "known_error": "In our tests on 74 crystals, none a known magnet or with a U, 83 quadrupole couplings lay typically 10% from the measured ones, but small ones can be far off, and in four salts with nearly degenerate d orbitals Fe's Mössbauer splittings were mostly 1.6 to 3 times too large."}, "notes": ["The gradients are for atoms at rest. Vzz is the tensor's principal value of largest size. A coupling is the size of eQVzz/h, for the isotope's tabulated quadrupole moment Q (Stone, IAEA, INDC(NDS)-0833, 2021). A site's number counts its element's sites in the structure's order.", "The gradients are those of the magnetic state, whose order, uneven filling of the orbitals or slight distortion can give a site a gradient or an asymmetry that the structure's symmetry forbids. Where it makes a site's atoms differ, the largest is given. An NQR line leaves out the hyperfine field of that order, which would split it.", "The remaining notes are on the crystal's structure and ground state.", "In our tests on oxides, the gap in r²SCAN with a U missed measured ones by 0.5 eV on average, and was about as often too wide as too narrow.", "r²SCAN+U can choose the wrong magnetic order, or give one to a crystal that really has none."], "caution": "Some of these results are doubtful; see the notes after them.", "values": {"sites": {"Co": {"Vzz_1e21_V_per_m2": 0.049, "asymmetry": 0.49, "isotope": "59Co", "quadrupole_coupling_size_MHz": 0.497, "highest_NQR_line_MHz": 0.104}, "Ga": {"Vzz_1e21_V_per_m2": -1.98, "asymmetry": 0.01, "Vzz_axis": "at 50° to its shortest bond (to O)", "isotope": "69Ga", "quadrupole_coupling_size_MHz": 8.18, "highest_NQR_line_MHz": 4.09}, "Cr": {"Vzz_1e21_V_per_m2": -1.4, "asymmetry": 0.03, "isotope": "53Cr", "quadrupole_coupling_size_MHz": 5.07, "highest_NQR_line_MHz": 2.54}, "O1": {"Vzz_1e21_V_per_m2": 0.96, "asymmetry": 0.87, "isotope": "17O", "quadrupole_coupling_size_MHz": 0.593, "highest_NQR_line_MHz": 0.16}, "O2": {"Vzz_1e21_V_per_m2": 1.18, "asymmetry": 0.47, "isotope": "17O", "quadrupole_coupling_size_MHz": 0.727, "highest_NQR_line_MHz": 0.21}}}, "structure": {"cell": {"a": 5.915, "c": 8.361}, "sites": [["Co", "4c", 0.2515, 0.2515, 0.375], ["Ga", "4a", 0, 0.2482, 0], ["Cr", "4b", 0.5, 0.2484, 0], ["O", "8d", 0.0223, 0.2488, 0.7625], ["O", "8d", 0.249, 0.4741, 0.9883]], "relaxed_in": "r²SCAN+U (U = 2.3 eV on Co and 1 eV on Cr)", "starting_structure": "a calculated one from the Open Quantum Materials Database"}, "ground_state": {"method": "r²SCAN+U", "program": "dft", "energy_above_hull_meV_per_atom": 2, "magnetic_order": "ferrimagnetic"}, "notes_on_the_results": {"notes": ["Among the atoms of Ga, Vzz lies along 4 different directions.", "By Löwdin's projections, Ga's p orbital along the axis of Vzz holds 0.46 electrons, and the two across it 0.45 each on average. These counts move charge from anions to cations, so they compare only between sites with like neighbours, and to about 0.03 electron. In our tests an imbalance of under 0.2 electron followed the gradient poorly.", "Where the asymmetry is near 1, Vzz's sign and axis say little.", "The remaining notes are on the crystal's structure and ground state.", "The electrons with a U may settle in several states, and this is the lowest that a search found in this cell."]}, "run_times": {"this_property": ["r²SCAN+U single point with electric field gradients (28 atoms, 192 k-points, spin-polarised): 53 s on 16 vCPUs (AMD EPYC).", "r²SCAN+U single point (28 atoms, 192 k-points, spin-polarised): 2.2 min on 16 vCPUs (AMD EPYC).", "Together these used 49 vCPU-minutes."]}}